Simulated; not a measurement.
{"formula": "AgCuF6", "space_group": "P312", "property": "electronic permittivity and Born charges", "method": {"name": "HSE06 perturbation theory, with the ions held, on the structure from r²SCAN, in its magnetic order", "program": "dft", "known_error": "In our tests of HSE06 on 15 magnetic insulators, beside four in which it gave no value or didn't finish, the electronic permittivity was typically 6% from the measured one, and no crystal's mean error was much over 10%, except in two compounds of Eu, whose values were 20 and 51% too high, but no tested crystal had a moment on a 4d or 5d metal."}, "notes": ["The indices and the reflectance, at normal incidence, hold well below the gap and above the vibrations, and the polarisability is by Clausius and Mossotti's relation. A single permittivity is a mean over directions, and the single index and the reflectance follow from the mean electronic permittivity. The principal indices are listed lowest first, and the birefringence is their spread.", "Tensors have x along a and y in the plane of a and b, and a Born tensor is that of the atom at its site's listed position, with a row for each direction of the field.", "The structure's stability wasn't tested in HSE06.", "The remaining notes are on the crystal's structure and ground state.", "r²SCAN can choose the wrong magnetic order, or give one to a crystal that really has none."], "caution": "Some of these results are doubtful; see the notes after them.", "values": {"electronic_permittivity": 5.32, "refractive_index": 2.31, "principal_refractive_indices": [2.215, 2.215, 2.48], "birefringence": 0.265, "reflectance_below_the_gap": 0.156, "electronic_polarisability_Å3_per_formula_unit": 13.4, "electronic_permittivity_tensor": [[4.91, 0, 0], [0, 4.91, 0], [0, 0, 6.15]], "born_charges_e": [{"site": "Ag", "mean": 3.75, "tensor": [[3.45, 0, 0], [0, 3.45, 0], [0, 0, 4.35]]}, {"site": "Cu", "mean": 3.85, "tensor": [[3.39, 0, 0], [0, 3.39, 0], [0, 0, 4.77]]}, {"site": "F", "mean": -1.27, "tensor": [[-0.55, 0.12, 0.11], [-0.16, -1.73, -1.07], [-0.11, -1.32, -1.52]]}]}, "structure": {"cell": {"a": 4.852, "c": 4.649}, "sites": [["Ag", "1a", 0, 0, 0], ["Cu", "1d", "1/3", "2/3", 0.5], ["F", "6l", 0.019, 0.3515, 0.2635]], "relaxed_in": "r²SCAN", "starting_structure": "a calculated one from the Alexandria database"}, "ground_state": {"method": "r²SCAN", "program": "dft", "energy_above_hull_meV_per_atom": 12, "magnetic_order": "ferrimagnetic"}, "notes_on_the_results": {"notes": ["Where the gap without exact exchange is narrow or closed, as it is here, HSE06's electronic permittivity can be far off.", "The remaining notes are on the crystal's structure and ground state.", "Another structure of this formula, one from Alexandria in space group R-3, lies 11 meV per atom below the crystal.", "Without a U, the gap in r²SCAN of a compound with moments on an open d shell can be several times too narrow."]}, "run_times": {"this_property": ["HSE06 single point (8 atoms, 96 k-points, spin-polarised): 22 s on 16 vCPUs (Intel Xeon).", "HSE06 DFPT permittivity and Born charges with their ground state (8 atoms, 96 k-points, further k-points of its own for the field's response, spin-polarised): 2.2 min on 16 vCPUs (AMD EPYC).", "Together these used 41 vCPU-minutes."]}}